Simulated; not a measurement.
{"formula": "Y2O2(CN2)", "space_group": "P6_3/mmc", "property": "effective masses", "method": {"name": "r²SCAN without spin–orbit coupling or phonons, as the bare bands' conductivity masses, averaged over each edge's carriers at 300 K", "program": "The DFT code and BoltzTraP2 26.3.1", "known_error": "In our tests against HSE06 with spin–orbit coupling, r²SCAN's mean masses were 8% off for the electrons of 12 semiconductors and 13% off for the holes of nine, which were mostly too light."}, "notes": ["A carrier's mass is the harmonic mean over directions.", "The distance to the next band is the least at one k-point, among the states within 0.1 eV of the edge.", "Coordinates of k are in the reciprocal axes of the conventional cell.", "The remaining notes are on the crystal's structure and ground state.", "The gap in r²SCAN is typically 20 to 30% too narrow, by our tests."], "structure": {"cell": {"a": 3.707, "c": 16.368}, "sites": [["Y", "4f", "1/3", "2/3", 0.0887], ["C", "2b", 0, 0, 0.25], ["O", "4f", "1/3", "2/3", 0.5516], ["N", "4e", 0, 0, 0.175]], "relaxed_in": "r²SCAN", "starting_structure": "a calculated one from the Materials Project"}, "values": {"electron_mass_mₑ": 0.83, "electron_masses_by_direction_mₑ": {"in the ab plane": 0.66, "along c": 1.6}, "electron_density_of_states_mass_mₑ": 0.85, "effective_density_of_conduction_states_at_300_K_per_cm3": 2e+19, "conduction_bottom_at": "Γ", "distance_to_the_next_conduction_band_eV": 0.0, "hole_mass_mₑ": 2.8, "hole_masses_by_direction_mₑ": {"in the ab plane": 3.1, "along c": 2.4}, "hole_density_of_states_mass_mₑ": 7.0, "effective_density_of_valence_states_at_300_K_per_cm3": 4.6e+20, "valence_top_at": "near k = (0.05, 0.03, 0)", "distance_to_the_next_valence_band_eV": 0.0}, "ground_state": {"method": "r²SCAN", "program": "dft", "energy_above_hull_meV_per_atom": 0, "magnetic_order": "none"}, "run_times": {"this_property": ["r²SCAN single point with band energies, 2 runs (14 atoms, 72 k-points): 6 s (bands at 1 k-point) and 17 s (bands at 32 k-points) on 4 vCPUs (Intel Xeon).", "r²SCAN single point with band energies, 5 runs (14 atoms, 72 k-points): from 6 s (bands at 125 k-points) to 10 s (bands at 320 k-points) on 16 vCPUs, summing to 40 s.", "BoltzTraP2, band interpolation and Boltzmann transport (14 atoms, 6 bands, 443 irreducible k-points): 38 s on 4 vCPUs (AMD EPYC).", "Together these used 15 vCPU-minutes."]}}